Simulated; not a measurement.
{"formula": "Cs", "space_group": "Fm-3m", "property": "the elastic constants, and the bulk, shear and Young's moduli, in a hybrid", "method": {"name": "small strains in a hybrid, starting from the crystal as relaxed in r²SCAN0", "program": "dft", "run_in": "r²SCAN0", "as_run": ["There are no reliable elastic constants in r²SCAN0. The stiffness against some strain depends too strongly on the k-mesh. With 512 k-points on the coarse mesh in place of 343, some strain costs next to nothing, or lowers the energy."], "in_general": "The crystal is strained slightly along each independent direction, in the hybrid that relaxed it and its own magnetic order. Each cell's atoms are relaxed on a coarse k-mesh, and r²SCAN's change of stress on a fine one corrects for that, except in a magnetic or correlated insulator, or where a strain nearly closes r²SCAN's gap. The moduli are Hill's means at 0 K. The DFT code relaxes the crystal and each strained cell's atoms, and gives the stresses. Our own scripts combine them and fit the constants.", "caveats": ["Those differ slightly, which adds to the error of any difference between the runs, and can by itself fail a check."]}, "caution": "Some of these results are doubtful; see the notes after them.", "structure": {"cell": {"a": 7.945}, "sites": [["Cs", "4a", 0, 0, 0]], "relaxed_in": "r²SCAN0", "starting_structure": "a calculated one from the Materials Project"}, "values": {"bulk_modulus_in_GPa": null, "shear_modulus_in_GPa": null, "Young's_modulus_in_GPa": null}, "notes_on_the_results": {"notes": ["There are no reliable elastic constants in r²SCAN0. The stiffness against some strain depends too strongly on the k-mesh. With 512 k-points on the coarse mesh in place of 343, some strain costs next to nothing, or lowers the energy.", "A linear fit to the stresses all the same gives, in GPa, C₁₁ = 2.5, C₁₂ = 1.6, C₄₄ = 1.7 (atoms relaxed under strains of about 2%). Hill's mean of those gives a bulk modulus of 1.9 GPa and a shear modulus of 1.0 GPa. These numbers may be far off, and don't count as results."]}, "run_times": {"this_calculation": ["r²SCAN relaxation in a fixed cell for the elastic constants (1 atom, 15×15×15 k-mesh, 1 step): 5 s on 4 vCPUs (AMD EPYC).", "r²SCAN relaxation in a fixed cell for the elastic constants, 2 runs (1 atom, 15×15×15 k-mesh, 1 step): 6 to 8 s each on 16 vCPUs.", "r²SCAN0 relaxation in a fixed cell for the elastic constants, 2 runs (1 atom, 7×7×7 k-mesh, 1 step): 56 to 81 s each on 16 vCPUs (AMD EPYC).", "r²SCAN single point for the elastic constants, 4 runs (1 atom): from 3 s to 5 s (both of those: 7×7×7 k-mesh) on 4 vCPUs (AMD EPYC), summing to 16 s.", "r²SCAN single point for the elastic constants, 2 runs (1 atom, 15×15×15 k-mesh): 7 to 11 s each on 4 vCPUs (AMD EPYC).", "r²SCAN0 single point for the elastic constants, 2 runs (1 atom, 8×8×8 k-mesh): 37 to 40 s each on 16 vCPUs (AMD EPYC).", "Together these used 63 vCPU-minutes."]}}